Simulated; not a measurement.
{"formula": "RbKNaF4", "space_group": "Cmc2_1", "property": "effective masses", "method": {"name": "r²SCAN without spin–orbit coupling or phonons, as the bare bands' conductivity masses, averaged over each edge's carriers at 300 K", "program": "The DFT code and BoltzTraP2 26.3.1"}, "notes": ["A carrier's mass is the harmonic mean over directions.", "The distance to the next band is the least at one k-point, among the states within 0.1 eV of the edge.", "The moments are held in their order, which a real crystal may have lost at 300 K. Another order, even of nearly the same energy, can halve or double a heavy mass.", "Values are capped at 50 mₑ. A heavier mass is only rough, and the interpolation's noise can make it far too light.", "Coordinates of k are in the reciprocal axes of the conventional cell.", "The remaining notes are on the crystal's structure and ground state.", "Where the moments lie on non-metals, the gap in r²SCAN can be far narrower than a hybrid functional's.", "r²SCAN can choose the wrong magnetic order, or give one to a crystal that really has none."], "caution": "Some of these results are doubtful; see the notes after them.", "values": {"electron_mass_mₑ": 11, "electron_masses_by_direction_mₑ": {"along a": 3.7, "along c": "over 50", "along b": "over 50"}, "electron_density_of_states_mass_mₑ": 16, "effective_density_of_conduction_states_at_300_K_per_cm3": 1.6e+21, "conduction_bottom_at": "zone-boundary point k = (0.5, 0.5, 0)", "distance_to_the_next_conduction_band_of_its_spin_eV": "over 5", "hole_mass_mₑ": 11, "hole_masses_by_direction_mₑ": {"along a": 4.2, "along b": "over 50", "along c": "over 50"}, "hole_density_of_states_mass_mₑ": 15, "effective_density_of_valence_states_at_300_K_per_cm3": 1.5e+21, "valence_top_at": "zone-boundary point k = (0, 1, 0.5)", "distance_to_the_next_valence_band_of_its_spin_eV": 0.0}, "structure": {"cell": {"a": 5.564, "b": 14.031, "c": 6.468}, "sites": [["Rb", "4a", 0, 0.0988, 0], ["K", "4a", 0, 0.4111, 0.0002], ["Na", "4a", 0, 0.2518, 0.4689], ["F", "4a", 0, 0.0926, 0.4512], ["F", "4a", 0, 0.4095, 0.403], ["F", "8b", 0.1788, 0.2659, 0.7719]], "relaxed_in": "r²SCAN", "starting_structure": "a calculated one from the Alexandria database"}, "ground_state": {"method": "r²SCAN", "program": "dft", "energy_above_hull_meV_per_atom": 77, "magnetic_order": "antiferromagnetic", "kind_of_order_is_decided_in_this_method": false}, "notes_on_the_results": {"notes": ["Electrons, whose edge lies at the zone-boundary point k = (0.5, 0.5, 0): 3.74 mₑ along a, 420 along c and 1900 along b, with a harmonic mean of 11.1. Their density-of-states mass, with all bands and valleys, is 15.8 mₑ. At the edge's own wavevector, the next band of its spin lies 7.71 eV higher. Among the states within 0.1 eV of the edge, that vertical distance falls to about 6.23 eV.", "Holes, whose edge lies at the zone-boundary point k = (0, 1, 0.5): 4.20 mₑ along a, 61 along b and 110 along c, with a harmonic mean of 11.4. Their density-of-states mass, with all bands and valleys, is 15.3 mₑ. At the edge's own wavevector, the next band of its spin lies 0.04 eV lower. Among the states within 0.1 eV of the edge, that vertical distance falls to zero.", "HSE06 puts the valence top at Γ, so the holes' masses may differ from these.", "The gap of these bands, 0.72 eV, is well under HSE06's, 2.16, so their edges may be other states than the real ones, or have other shapes.", "The remaining notes are on the crystal's structure and ground state.", "The crystal's relaxation moved far from the starting structure.", "The crystal's relaxation began in space group Cmcm with 14 atoms in the primitive cell, and didn't keep that symmetry.", "The magnetic order is undecided, since a start with parallel spins from this structure ends lower.", "Against the structure on which the magnetic orders were first compared, the lowest one's relaxation shifts atoms by up to 0.53 Å.", "Relaxed from the crystal's structure, a start with parallel spins ends as low or lower, so the magnetic order is in doubt."], "on_the_method": {"known_error": "We have no test on magnets or on bands as narrow as its electrons' and holes', whose masses depend strongly on the functional, and whose real carriers often hop as small polarons."}}, "run_times": {"this_property": ["r²SCAN single point with band energies, 5 runs (14 atoms, 420 k-points, spin-polarised): from 41 s (bands at 1 k-point) to 92 s (bands at 320 k-points) on 16 vCPUs (Intel Xeon), summing to 6.2 min.", "BoltzTraP2, band interpolation and Boltzmann transport (14 atoms, 26 bands, 270 irreducible k-points): 8 s on 4 vCPUs (Intel Xeon).", "Together these used 99 vCPU-minutes."]}}